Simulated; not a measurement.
{"material": "amorphous SiO₂/largely crystalline HfO₂ with an oxide layer of 75% Sn and 25% Y", "family": "dipole layers between amorphous silica and largely crystalline hafnia", "design": {"dopant": "Sn", "codopant": "Y", "share": 25}, "added_cations_1e14_per_cm2": {"Sn": 5.44, "Y": 1.81}, "method": "Learned potentials made this structure. NEP89 quenched the two films, and PET-MAD relaxed them, and then, with every mass set to 25 u, melted the middle of the stack at 5000 K, held it at 3200 K for 4.5 ps, cooled it to 1400 K in 9 ps and then to 100 K, and relaxed it. r²SCAN at 500 eV (PAW, Γ point, dipole correction) then relaxed it for up to 12 steps, towards 0.12 eV/Å. Atoms tagged 0 stayed where the potentials put them, and those tagged 2 moved as one body. The undoped stacks' and crystalline oxides' values were calculated beforehand in the DFT code, with the same PAW files. A threshold shift is the vacuum step of a blank, which is the same stack with a layer of HfO₂, less this stack's.", "check_against_measurements": "This method missed its check: for six elements, differences between mean shifts were 0.32 V off, where 0.25 was allowed and predicting no change gives 0.44. That supports a large change's direction, and not its size. The other quantities are unchecked. No measured shift was compared for Sn. Measured with Y alone, in other stacks: −0.14 V for 0.1 nm of its oxide, and −0.22 V for 0.7 nm (Zheng et al., IEEE Transactions on Electron Devices, 2022).", "limits": "There is no silicon channel, gate metal or fixed charge, and the layer was put at the interface by hand. The potentials have no explicit long-range electrostatics. PET-MAD's energies favour large dipoles more than r²SCAN's do, so it probably exaggerates differences between layers. The slab's free faces can set its gap. The melt's height is fixed by an assumed volume for each oxide, which the added thickness mostly repeats.", "note": "This is one small glass. Its step scatters from glass to glass by 0.6 to 1.2 V, depending on the layer, so only the mean of many is a prediction. A state's shares are as the DFT code divides it among the atoms, and another division would give other shares.", "zero_of_the_shifts": "The blank only adds HfO₂ to HfO₂, which should shift nothing, yet its vacuum step lies 0.26 ± 0.05 V from that of the stack with no layer, for an unknown cause. So the zero of these shifts is unsure by about that much, and those from the blank were mostly more negative than the measured ones. This layer's mean shift is negative from the blank and positive from the stack with no layer, so the calculation doesn't show which way it moves a threshold.", "threshold_shift_of_all_cells_V": {"mean": -0.056, "standard_error": 0.067, "cells": 123, "mean_from_the_stack_with_no_layer": 0.187}, "r2SCAN": {"vacuum_step_hafnia_less_silica_eV": -1.581, "slab_gap_eV": 3.211, "highest_filled_state_shares": {"O": 0.96, "Si": 0.0, "Hf": 0.03, "Y": 0.0, "Sn": 0.01}, "lowest_empty_state_shares": {"O": 0.57, "Si": 0.01, "Hf": 0.11, "Y": 0.0, "Sn": 0.31}, "threshold_shift_V": 0.061, "largest_force_left_eV_per_angstrom": 0.066, "dopants": {"Sn": {"effective_coordination_number": 4.92, "oxygen_bond_angstrom": 2.027, "share_of_its_oxygens_on_Si": 0.26, "share_of_its_oxygens_on_Hf": 0.67}, "Y": {"effective_coordination_number": 6.22, "oxygen_bond_angstrom": 2.302, "share_of_its_oxygens_on_Si": 0.36, "share_of_its_oxygens_on_Hf": 0.57}}, "Si_O_Si_bridges": 42, "oxygens_on_one_Si": 12, "O_O_bonds": 0}, "structure_from_the_learned_potentials": {"cell_angstrom": [10.5, 10.5, 29.0], "elements": "O Si O Si O O O Si O O Si Si O O Si Si O Si O Si O O O O O O Si O O Si Si O Si O O O O O O O O O Si O Si Si Si Si O O O O O O O O Si Si O O O O Si Si O O Si O O O O Si O O Hf O Hf O O O O O O O Hf Hf O Hf O O O O O O O O O O O Hf O Hf O O O Hf Hf O Hf O Hf O O O O Hf O O O O O Hf Hf Hf O Hf O Hf O O O O O Hf Hf O Hf Hf Hf O Hf O Hf O Y O O O O Sn O O O O O Sn Sn Sn O O Y O Sn O O O Sn", "tags": "10011010111001110001011000111001110010000001100101111000100010110011111012112111111111122212211122222221211122212221212122211111222121122221112211111111111111111111111", "positions_angstrom": [[7.683, 10.279, 13.394], [8.084, 5.656, 6.516], [2.458, 1.23, 7.713], [1.33, 2.185, 11.012], [4.138, 6.33, 9.898], [4.621, 7.228, 5.422], [2.169, 3.014, 9.852], [8.967, 0.831, 7.101], [3.858, 7.948, 12.283], [5.625, 8.241, 10.332], [2.253, 1.445, 13.871], [7.81, 8.662, 6.718], [7.625, 8.585, 8.351], [8.638, 4.263, 13.032], [1.949, 6.144, 12.077], [6.575, 9.161, 9.471], [8.011, 5.58, 8.145], [2.859, 3.557, 5.684], [8.404, 7.239, 6.19], [4.885, 4.876, 12.599], [5.014, 1.647, 7.159], [8.491, 7.196, 10.419], [0.694, 5.161, 12.139], [6.356, 9.006, 6.086], [0.539, 3.223, 7.881], [4.599, 8.04, 7.885], [6.129, 2.286, 11.23], [8.936, 4.679, 10.365], [5.699, 6.134, 11.965], [5.016, 5.669, 5.836], [3.93, 6.607, 8.311], [5.7, 0.993, 12.117], [1.255, 7.369, 9.186], [3.309, 5.256, 12.432], [9.648, 1.973, 6.152], [4.716, 5.544, 7.414], [1.17, 0.758, 10.279], [10.43, 6.488, 8.869], [6.643, 5.344, 5.752], [5.637, 10.237, 8.675], [2.336, 6.854, 8.069], [2.965, 3.714, 7.295], [6.07, 1.26, 8.306], [5.285, 3.533, 11.811], [4.764, 7.206, 11.155], [10.417, 3.417, 6.362], [4.815, 8.59, 6.356], [8.693, 8.605, 11.228], [9.85, 0.458, 8.395], [9.985, 9.484, 10.866], [10.326, 2.697, 11.384], [2.207, 2.042, 12.346], [1.769, 7.034, 10.7], [3.967, 4.629, 5.089], [7.546, 1.38, 7.659], [0.984, 8.976, 8.961], [6.228, 0.458, 13.566], [3.644, 0.997, 6.571], [3.87, 9.921, 6.14], [9.304, 4.615, 6.132], [3.588, 2.04, 14.591], [1.226, 3.705, 5.38], [8.97, 6.0, 9.422], [8.979, 3.561, 11.516], [8.76, 9.914, 6.313], [3.258, 1.998, 5.324], [0.184, 10.211, 9.59], [4.544, 7.512, 15.52], [5.877, 2.142, 9.645], [5.485, 4.686, 14.143], [5.111, 9.925, 14.247], [2.073, 2.758, 8.247], [1.957, 6.023, 18.111], [3.186, 9.201, 22.09], [0.23, 3.095, 16.16], [0.117, 8.403, 18.077], [1.434, 8.086, 22.375], [1.734, 8.318, 15.881], [1.446, 3.16, 20.116], [1.332, 7.685, 20.325], [7.275, 5.045, 15.923], [9.527, 6.173, 17.976], [5.198, 0.147, 20.024], [6.185, 5.65, 18.115], [6.606, 1.815, 19.656], [0.581, 6.82, 16.666], [5.074, 7.636, 20.296], [10.184, 0.174, 23.478], [8.433, 4.271, 23.904], [4.932, 4.27, 23.911], [2.595, 0.394, 16.746], [8.436, 1.465, 23.853], [1.436, 9.525, 23.902], [9.607, 7.405, 15.305], [10.139, 1.203, 17.593], [3.944, 5.413, 19.559], [10.183, 9.201, 22.088], [8.432, 9.523, 23.904], [4.933, 6.714, 23.854], [3.185, 5.421, 23.48], [10.181, 1.424, 21.893], [3.186, 0.17, 23.48], [1.431, 6.715, 23.847], [7.539, 0.151, 18.828], [1.43, 1.466, 23.85], [10.341, 2.035, 19.47], [9.97, 7.227, 19.6], [7.415, 9.406, 15.96], [6.684, 0.172, 23.48], [3.186, 3.951, 22.089], [8.432, 2.835, 22.378], [8.302, 8.14, 20.189], [6.68, 3.952, 22.09], [3.186, 1.424, 21.898], [4.934, 9.522, 23.907], [0.896, 10.041, 17.1], [6.678, 6.675, 21.898], [9.943, 3.595, 18.164], [6.681, 9.203, 22.088], [5.42, 0.703, 16.858], [10.183, 6.673, 21.894], [8.432, 8.086, 22.378], [6.682, 5.42, 23.482], [3.001, 8.507, 14.083], [3.717, 2.093, 18.694], [5.355, 5.607, 16.28], [3.125, 9.064, 18.696], [5.992, 5.391, 20.153], [1.436, 4.273, 23.904], [3.185, 6.674, 21.896], [4.937, 1.465, 23.856], [5.84, 8.371, 17.884], [8.435, 6.712, 23.848], [2.737, 3.965, 18.766], [8.153, 4.574, 17.93], [10.185, 3.949, 22.089], [4.934, 8.084, 22.379], [1.435, 2.835, 22.376], [10.185, 5.421, 23.477], [4.369, 4.019, 16.81], [6.494, 9.078, 19.534], [8.471, 2.367, 20.283], [4.933, 2.834, 22.381], [6.682, 1.426, 21.896], [9.993, 6.03, 13.638], [8.918, 8.024, 12.766], [1.639, 7.137, 13.389], [1.995, 3.159, 17.104], [7.93, 5.1, 19.832], [8.805, 9.079, 14.549], [7.134, 2.767, 17.971], [0.962, 2.04, 14.671], [7.716, 2.546, 11.436], [6.533, 1.782, 14.549], [8.741, 2.869, 15.69], [3.101, 7.242, 19.488], [7.317, 3.606, 14.475], [3.207, 0.355, 19.632], [9.943, 10.26, 15.634], [2.281, 10.295, 13.784], [7.976, 0.964, 16.72], [5.371, 3.373, 20.258], [3.813, 1.974, 16.566], [1.23, 0.451, 19.401], [7.552, 9.647, 10.681], [0.317, 5.052, 15.569], [5.444, 9.288, 16.188]]}, "structure_after_r2SCAN": {"cell_angstrom": [10.5, 10.5, 29.0], "elements": "O Si O Si O O O Si O O Si Si O O Si Si O Si O Si O O O O O O Si O O Si Si O Si O O O O O O O O O Si O Si Si Si Si O O O O O O O O Si Si O O O O Si Si O O Si O O O O Si O O Hf O Hf O O O O O O O Hf Hf O Hf O O O O O O O O O O O Hf O Hf O O O Hf Hf O Hf O Hf O O O O Hf O O O O O Hf Hf Hf O Hf O Hf O O O O O Hf Hf O Hf Hf Hf O Hf O Hf O Y O O O O Sn O O O O O Sn Sn Sn O O Y O Sn O O O Sn", "tags": "10011010111001110001011000111001110010000001100101111000100010110011111012112111111111122212211122222221211122212221212122211111222121122221112211111111111111111111111", "positions_angstrom": [[7.708, 10.44, 13.258], [8.084, 5.656, 6.516], [2.458, 1.23, 7.713], [1.326, 2.227, 10.957], [4.148, 6.324, 9.889], [4.621, 7.228, 5.422], [2.171, 3.068, 9.828], [8.967, 0.831, 7.101], [3.857, 8.004, 12.201], [5.683, 8.211, 10.307], [2.296, 1.548, 13.751], [7.81, 8.662, 6.718], [7.625, 8.585, 8.351], [8.587, 4.332, 12.898], [1.917, 6.176, 12.043], [6.579, 9.172, 9.45], [8.011, 5.58, 8.145], [2.859, 3.557, 5.684], [8.404, 7.239, 6.19], [4.845, 4.91, 12.535], [5.014, 1.647, 7.159], [8.504, 7.212, 10.401], [0.655, 5.207, 12.085], [6.356, 9.006, 6.086], [0.539, 3.223, 7.881], [4.599, 8.04, 7.885], [6.116, 2.352, 11.139], [8.962, 4.677, 10.294], [5.689, 6.171, 11.962], [5.016, 5.669, 5.836], [3.93, 6.607, 8.311], [5.667, 1.047, 11.976], [1.251, 7.375, 9.168], [3.278, 5.292, 12.385], [9.648, 1.973, 6.152], [4.716, 5.544, 7.414], [1.186, 0.79, 10.241], [10.43, 6.488, 8.869], [6.643, 5.344, 5.752], [5.637, 10.237, 8.675], [2.336, 6.854, 8.069], [2.965, 3.714, 7.295], [6.07, 1.26, 8.306], [5.288, 3.599, 11.731], [4.768, 7.227, 11.121], [10.417, 3.417, 6.362], [4.815, 8.59, 6.356], [8.682, 8.652, 11.16], [9.85, 0.458, 8.395], [9.993, 9.518, 10.85], [10.318, 2.704, 11.351], [2.257, 2.14, 12.241], [1.771, 7.069, 10.676], [3.967, 4.629, 5.089], [7.546, 1.38, 7.659], [0.984, 8.976, 8.961], [6.236, 0.576, 13.42], [3.644, 0.997, 6.571], [3.87, 9.921, 6.14], [9.304, 4.615, 6.132], [3.639, 2.185, 14.415], [1.226, 3.705, 5.38], [8.972, 6.015, 9.399], [8.972, 3.57, 11.439], [8.76, 9.914, 6.313], [3.258, 1.998, 5.324], [0.203, 10.228, 9.573], [4.522, 7.662, 15.341], [5.842, 2.222, 9.568], [5.429, 4.723, 14.078], [5.12, 10.046, 14.087], [2.073, 2.758, 8.247], [1.926, 6.204, 17.89], [3.122, 9.538, 21.762], [0.239, 3.257, 15.962], [0.074, 8.601, 17.811], [1.369, 8.423, 22.047], [1.746, 8.512, 15.718], [1.41, 3.414, 19.827], [1.271, 7.957, 20.019], [7.302, 5.246, 15.684], [9.518, 6.375, 17.702], [5.142, 0.387, 19.752], [6.209, 5.869, 17.854], [6.511, 2.091, 19.318], [0.578, 6.985, 16.431], [5.013, 7.943, 20.006], [10.12, 0.51, 23.15], [8.369, 4.608, 23.576], [4.868, 4.607, 23.583], [2.624, 0.603, 16.592], [8.371, 1.802, 23.525], [1.372, 9.862, 23.574], [9.593, 7.558, 15.134], [10.15, 1.425, 17.349], [3.958, 5.716, 19.272], [10.119, 9.538, 21.76], [8.368, 9.86, 23.576], [4.869, 7.05, 23.526], [3.121, 5.758, 23.152], [10.117, 1.76, 21.565], [3.122, 0.507, 23.152], [1.366, 7.052, 23.519], [7.522, 0.425, 18.603], [1.366, 1.803, 23.522], [10.299, 2.279, 19.22], [9.901, 7.441, 19.329], [7.404, 9.562, 15.799], [6.62, 0.508, 23.152], [3.122, 4.288, 21.761], [8.368, 3.172, 22.05], [8.267, 8.433, 19.89], [6.616, 4.289, 21.762], [3.121, 1.761, 21.57], [4.87, 9.859, 23.579], [0.906, 10.229, 16.899], [6.614, 7.012, 21.57], [9.907, 3.806, 17.916], [6.617, 9.539, 21.76], [5.424, 0.899, 16.684], [10.119, 7.01, 21.566], [8.368, 8.423, 22.05], [6.618, 5.757, 23.154], [2.982, 8.603, 13.961], [3.765, 2.301, 18.481], [5.347, 5.798, 16.059], [3.068, 9.274, 18.392], [5.985, 5.705, 19.875], [1.372, 4.61, 23.576], [3.121, 7.011, 21.568], [4.873, 1.802, 23.528], [5.826, 8.56, 17.67], [8.371, 7.049, 23.52], [2.807, 4.188, 18.53], [8.15, 4.814, 17.707], [10.121, 4.286, 21.761], [4.87, 8.421, 22.051], [1.371, 3.172, 22.048], [10.12, 5.758, 23.149], [4.321, 4.252, 16.666], [6.476, 9.357, 19.278], [8.385, 2.698, 19.957], [4.869, 3.171, 22.052], [6.618, 1.763, 21.568], [9.883, 6.125, 13.492], [8.834, 8.104, 12.699], [1.624, 7.193, 13.331], [1.988, 3.348, 16.925], [7.947, 5.46, 19.589], [8.798, 9.232, 14.411], [7.088, 3.01, 17.642], [1.009, 2.134, 14.547], [7.709, 2.564, 11.337], [6.515, 1.91, 14.388], [8.766, 2.991, 15.437], [3.041, 7.482, 19.222], [7.29, 3.724, 14.338], [3.167, 0.558, 19.32], [9.951, 10.421, 15.442], [2.316, 10.412, 13.656], [7.998, 1.139, 16.495], [5.317, 3.695, 19.932], [3.829, 2.178, 16.374], [1.198, 0.67, 19.156], [7.557, 9.703, 10.629], [0.301, 5.207, 15.366], [5.422, 9.486, 16.011]]}, "run_times": ["melt and quench of 2 cells with the learned potential PET-MAD, 64 runs (167 atoms): 2,192 to 5,399 s each on 4 vCPUs (AMD EPYC, Intel Xeon).", "r²SCAN relaxation, 127 runs (167 atoms): 117 to 1,279 s each on 16 vCPUs (AMD EPYC, Intel Xeon).", "HSE06 single point, 4 runs (167 atoms): 496 to 995 s each on 16 vCPUs (AMD EPYC, Intel Xeon)."]}